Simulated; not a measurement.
{"formula": "UH8C14O6", "space_group": "C2/m", "property": "spin–orbit splittings at the band edges", "method": {"name": "r²SCAN with spin–orbit coupling", "program": "dft", "known_error": "In our tests on 11 semiconductors with no atom heavier than tellurium, r²SCAN's split-off energies were typically 5% under the measured ones (in Carrier and Wei, arXiv:cond-mat/0403409), while its gaps are usually too narrow, and its spin splittings have had only one test against measurement (Sakano et al., arXiv:1205.3005)."}, "notes": ["The bands, and so the gap, were made self-consistent with spin–orbit coupling, with no atom moved.", "The crystal has an inversion, which with time reversal keeps every level twofold, so no band's spins are split.", "Coordinates of k are in the reciprocal axes of the conventional cell.", "The remaining notes are on the crystal's structure and ground state.", "The gap in r²SCAN+rVV10 is typically 20 to 30% too narrow, by our tests.", "With spin–orbit coupling a gap in r²SCAN+rVV10 is usually too narrow, so it needn't be nearer the real one than the gap without."], "structure": {"cell": {"a": 8.88, "b": 14.51, "c": 5.223, "beta": 106.78}, "sites": [["U", "2a", 0, 0, 0], ["H", "8j", 0.1308, 0.2664, 0.2139], ["H", "8j", 0.1335, 0.4342, 0.2147], ["C", "4h", 0, 0.1537, 0.5], ["C", "4h", 0, 0.255, 0.5], ["C", "4h", 0, 0.4491, 0.5], ["C", "8j", 0.0733, 0.3039, 0.3386], ["C", "8j", 0.0741, 0.3991, 0.3404], ["O", "4i", 0.202, 0, 0.0113], ["O", "8j", 0.0475, 0.1115, 0.3253]], "relaxed_in": "r²SCAN+rVV10", "starting_structure": "a measured one from the Crystallography Open Database"}, "values": {"r²SCAN_gap_without_the_coupling_eV": 1.65, "r²SCAN_gap_with_the_coupling_eV": 1.49, "valence_top_at": "zone-boundary point k = (0, 1, 0)", "conduction_bottom_at": "zone-boundary point k = (0.5, 0.5, −0.5)", "valence_spin_splitting_meV": 0, "valence_spin_splitting_coefficient_α_eV_Å": 0, "conduction_spin_splitting_meV": 0, "conduction_spin_splitting_coefficient_α_eV_Å": 0}, "ground_state": {"method": "r²SCAN+rVV10", "program": "dft", "energy_above_hull_meV_per_atom": 191, "magnetic_order": "none"}, "notes_on_the_results": {"notes": ["Without the coupling, neither edge is a threefold level that lies clear of the other bands, so no split-off energy is given."]}, "run_times": {"this_property": ["r²SCAN single point (29 atoms, 36 k-points): 13 s on 4 vCPUs (AMD EPYC).", "r²SCAN single point (29 atoms, 147 k-points): 13 s on 16 vCPUs (AMD EPYC).", "r²SCAN single point with band energies, 3 runs (29 atoms, 36 k-points): from 13 s (bands at 20 k-points) to 14 s (bands at 41 k-points) on 16 vCPUs (AMD EPYC), summing to 41 s.", "r²SCAN+SOC single point with band energies (29 atoms, 36 k-points, with a search for the band edges over many further k-points): 5.8 min on 16 vCPUs (AMD EPYC).", "Together these used 1.8 vCPU-hours."]}}